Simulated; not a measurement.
{"formula": "Bi2Mo2O9", "space_group": "P2_1/c", "property": "the electronic and static permittivities, Born charges and optical vibrations at Γ", "method": {"name": "the dielectric response, starting from the crystal as relaxed in HSE06+D3", "program": "our DFT code", "run_in": "HSE06+D3", "by_quantity": ["birefringence: HSE06+D3, of the electrons alone, at long wavelengths; in size", "refractive index: HSE06+D3, of the electrons alone, at long wavelengths"], "in_general": "Perturbation theory gives the electronic permittivity and, except in most magnets, the Born charges. Where it can't take the ground state's functional, another stands in. Harmonic vibrations give the ions' part. Against measurements, r²SCAN's electronic permittivity was typically 5% off (HSE06's 2%), at worst 31% high or 66% low, and the top frequency 3%. Across 120 crystals, r²SCAN's static permittivity was typically 4% off below 20, and 21% above. Our DFT code gives the electrons' response and force constants. A repeat uses VASP. Our own scripts take slopes where runs give only forces or Berry phases, impose symmetry and sum rules, find the modes, and apply Gonze and Lee's formulas.", "caveats": ["Our DFT code calculated the response to a field and the vibrations at Γ by perturbation theory in HSE06+D3, for the relaxed crystal. The force constants come from a coarser k-mesh than usual, and are corrected by the change that r²SCAN shows between the two. The field's k-mesh was a little too coarse. So the response is corrected by two thirds of the change that r²SCAN shows from that mesh to a converged one, since HSE06's electronic permittivity changed by about that share in our tests.", "Those differ slightly, which adds to the error of any difference between the runs, and can by itself fail a check."]}, "caution": "Some of these results are doubtful; see the notes after them.", "structure": {"cell": {"a": 11.76, "b": 10.718, "c": 16.666, "beta": 134.68}, "sites": [["Bi", "4e", 0.0044, 0.1233, 0.2447], ["Bi", "4e", 0.3392, 0.6235, 0.2528], ["Bi", "4e", 0.3455, 0.6219, 0.6031], ["Bi", "4e", 0.3572, 0.1191, 0.6001], ["Mo", "4e", 0.0029, 0.6264, 0.92], ["Mo", "4e", 0.0064, 0.6269, 0.5879], ["Mo", "4e", 0.3292, 0.6226, 0.918], ["Mo", "4e", 0.3373, 0.1324, 0.9197], ["O", "4e", 0.0843, 0.2429, 0.6816], ["O", "4e", 0.0836, 0.5078, 0.9002], ["O", "4e", 0.0933, 0.0067, 0.9069], ["O", "4e", 0.0971, 0.742, 0.6941], ["O", "4e", 0.1377, 0.2032, 0.0384], ["O", "4e", 0.1499, 0.0546, 0.5995], ["O", "4e", 0.158, 0.5622, 0.6022], ["O", "4e", 0.1668, 0.6891, 0.0567], ["O", "4e", 0.2092, 0.5119, 0.8098], ["O", "4e", 0.2164, 0.2528, 0.8998], ["O", "4e", 0.2178, 0.7426, 0.9086], ["O", "4e", 0.2232, 0.0129, 0.8199], ["O", "4e", 0.4329, 0.5459, 0.0454], ["O", "4e", 0.4447, 0.0648, 0.0549], ["O", "4e", 0.4541, 0.6933, 0.9063], ["O", "4e", 0.4566, 0.1891, 0.9023], ["O", "4e", 0.4681, 0.7361, 0.7526], ["O", "4e", 0.4747, 0.0054, 0.7483]], "relaxed_in": "HSE06+D3", "starting_structure": "a measured one from the Crystallography Open Database"}, "values": {"electronic_permittivity": 4.71, "static_permittivity": 31.5, "refractive_index": 2.17, "birefringence": 0.044, "lowest_optical_vibration_at_Γ_in_cm⁻¹": 40, "highest_vibration_at_Γ_without_the_longitudinal_shift_in_cm⁻¹": 962, "highest_vibration_at_Γ_with_the_longitudinal_shift_in_cm⁻¹": 966}, "notes_on_the_results": {"notes": ["Our DFT code calculated the response to a field and the vibrations at Γ by perturbation theory in HSE06+D3, for the relaxed crystal. The force constants come from a coarser k-mesh than usual, and are corrected by the change that r²SCAN shows between the two. The field's k-mesh was a little too coarse. So the response is corrected by two thirds of the change that r²SCAN shows from that mesh to a converged one, since HSE06's electronic permittivity changed by about that share in our tests. Uncorrected, its mean is 4.62.", "Electronic permittivity ε∞, with the ions held: 4.79 along b, and from 4.60 to 4.74 in the plane of a and c, with a mean of 4.71. Well below the gap and above the vibrations, the mean gives a refractive index of 2.170, and the birefringence is 0.044.", "Born charges in e, as means over directions, with their range over an element's sites: Bi +4.98 to +6.01, Mo +5.12 to +5.52, O −2.66 to −1.76.", "Static permittivity, with the ions free and the cell held: 32.5 along b, and from 26.0 to 35.9 in the plane of a and c, with a mean of 31.5. Of the 26.8 that the ions add to the mean, 3.62 comes from the vibration at 66 cm⁻¹ (kinetic energy 54% Bi, 25% Mo and 21% O), 2.44 from that at 92 cm⁻¹ (42% Bi, 35% O and 23% Mo) and 2.15 from that at 68 cm⁻¹ (40% Bi, 31% Mo and 29% O). The lowest vibration that adds 0.1 or more is at 40 cm⁻¹ (80% Bi and 10% O), and adds 0.12. The polar vibrations' mean frequency, weighted by what each adds and taken over inverse squares, is 79 cm⁻¹.", "Optical vibrations at Γ, without the longitudinal shift, run from 40 to 962 cm⁻¹, and number 309. The lowest one's kinetic energy is 80% Bi and 10% O, and the highest one's 87% O and 13% Mo. With the field that a long polar wave brings, the highest frequency in any direction is 966 cm⁻¹."], "on_the_method": {"caveats": ["D3's coefficients change steeply with this crystal's size, which may have given it a false cell, energy, modulus or magnetic order."]}}, "run_times": {"this_calculation": ["Our DFT code, HSE06+D3 DFPT Γ-point phonons with their ground state (104 atoms, 4 k-points): 4.3 h on 32 vCPUs (AMD EPYC).", "Our DFT code, r²SCAN DFPT Γ-point phonons with their ground state, 2 runs (104 atoms): 40 min (4 k-points) and 47 min (8 k-points) on 16 vCPUs (AMD EPYC).", "Our DFT code, HSE06 single point (104 atoms, 2 k-points): 61 s on 16 vCPUs (AMD EPYC).", "Our DFT code, HSE06 DFPT permittivity and Born charges with their ground state (104 atoms, 2 k-points): 2.7 h on 32 vCPUs (Intel Xeon).", "Our DFT code, r²SCAN DFPT permittivity and Born charges with their ground state (104 atoms, 2 k-points): 15 min on 16 vCPUs (AMD EPYC).", "Our DFT code, r²SCAN DFPT permittivity and Born charges with their ground state (104 atoms, 8 k-points, further k-points of its own for the field's response): 8.0 min on 16 vCPUs (AMD EPYC).", "Together these used 254 vCPU-hours."]}}